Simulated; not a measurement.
{"material": "Zn(0001) on ZnAl₂O₄(001) (spinel structure)", "family": "metal films on oxides and halides", "design": {"metal": "Zn(0001)", "substrate": "ZnAl2O4(001)"}, "interface": "Zn(0001) on ZnAl₂O₄(001) (spinel structure)", "metal_structure": "hcp", "model": "A clean film on a clean face, at 0 K. It is strained to a common cell with at least six of its atoms to a layer, and never to a smaller one or a multiple of that, even where the two lattices match, so it usually meets the face at many different sites. The work of adhesion is the work to part them, or twice the metal's surface energy if that is less. The contact angle follows from it by the Young–Dupré equation.", "method": "r²SCAN+rVV10 with PAW at 450 eV, in the DFT code. The learned potential PET-MAD searched for the face's reconstruction and the film's placing, and DFT relaxed the lowest that it found, with the ceramic's lower half held and the film's outer layers rigid. There is no dipole correction. Each material's crystal and surface energy, and an insulator's band edges, were calculated once beforehand, and aren't among this design's timed runs.", "check_against_measurements": {"summary": "The work of adhesion was compared with published wetting, mostly read at second hand (Harding 1970, Ogino 1973, Li 1992, Gladkikh 2015, and others). Nearly all is of liquid drops, whose works were divided by 0.78, the median ratio of the liquids' measured tensions to the calculated surface energies. On 46 pairs, changes were 0.73 J/m² off, against 0.84 for predicting none, but changes of substrate alone were no better than predicting none, and Fe, Co and Ni on silica came out about 1 J/m² too low. So the least change is supported only for a change of metal. A single contact angle, fitted to all pairs, does better, at 0.60. Pairs that reacted in the laboratory were left out, though some are allowed here, such as Ti on MgO. The angle was not scored, and the height and the barrier are unchecked. Three pairs that were found later, on Y₂O₃ and BaTiO₃, were missed by 0.4 to 0.6 J/m², and leave those figures nearly as they are. Only 16 of the listed crystals were compared, so the rest are unchecked, as are films of Sb, Bi and compounds.", "properties": {"work of adhesion": {"bar": "missed, with an error in a change of 0.73 J/m² where at most 0.45 was allowed, and 73% of signs right where 80% were needed", "least_change_taken_as_resolved": "0.8 J/m²"}}, "failed": {"a work of adhesion's change between two substrates": "an error in a change of 0.68 J/m², against a bar of 0.45 and 0.60 for predicting no change"}}, "warnings": ["This face is polar, so half of its outermost plane was moved to the slab's other side. A real one may be compensated otherwise."], "work_of_adhesion_J_per_m2": 0.52, "work_to_part_J_per_m2": 0.52, "work_to_part_before_sides_relax_J_per_m2": 0.64, "work_to_part_by_PET_MAD_J_per_m2": 0.21, "given_back_as_sides_relax_J_per_m2": {"film": 0.07, "ceramic": 0.05}, "contact_angle_degrees": 95, "metal_surface_energy_J_per_m2": 0.58, "ceramic_surface_energy_mean_of_both_faces_J_per_m2": 1.85, "first_layer_above_highest_ceramic_atom_angstrom": 2.72, "first_layer_to_nearest_ceramic_atom": {"Zn–Zn": {"least_angstrom": 3.05, "mean_angstrom": 3.69, "film_atoms": 21, "film_atoms_near_the_least": 6, "near_means_within_angstrom": 0.35}, "Zn–O": {"least_angstrom": 2.2, "mean_angstrom": 3.1, "film_atoms": 21, "film_atoms_near_the_least": 2, "near_means_within_angstrom": 0.35}, "Zn–Al": {"least_angstrom": 3.19, "mean_angstrom": 3.53, "film_atoms": 21, "film_atoms_near_the_least": 14, "near_means_within_angstrom": 0.35}}, "in_the_top_angstrom_of_a_cell_of_the_bare_face": "8 O, 2 Zn and 4 Al", "area_angstrom2": 130.0, "film_principal_strains": [0.065, -0.0204], "angle_as_laid_between_film_shortest_in_plane_bond_and_face_shortest_repeat_degrees": 0.0, "k_mesh": [3, 2, 1], "electron_barrier_with_HSE06_edges_eV": 2.5, "ceramic_HSE06_gap_on_its_mesh_eV": 6.05, "barrier_range_over_the_middle_atoms_eV": 0.73, "barrier_definition": "The bulk's HSE06 conduction edge, lined up on the electrostatic potential at the slab's middle atoms, less the slab's r²SCAN+rVV10 Fermi level. The range is the span of those atoms' line-ups. That span is between single sites of a thin, relaxed slab, and isn't the mean's error. In 173 test designs the innermost atoms alone moved the mean by at most about 0.25 eV.", "bulk_HSE06_and_r2SCAN_edges_seconds_on_16_CPUs": 11, "structure_relaxed_by_PET_MAD": {"cell_angstrom": [[5.701, 5.701, 0.0], [-11.401, 11.401, 0.0], [0.0, 0.0, 27.475]], "elements": ["Zn", "Zn", "O", "O", "O", "O", "O", "O", "O", "O", "Al", "Al", "Al", "Al", "Al", "Al", "Al", "Al", "O", "O", "O", "O", "O", "O", "O", "O", "Zn", "Zn", "Zn", "Zn", "O", "O", "O", "O", "O", "O", "O", "O", "Al", "Al", "Al", "Al", "Al", "Al", "Al", "Al", "O", "O", "O", "O", "O", "O", "O", "O", "Zn", "Zn", "Zn", "Zn", "O", "O", "O", "O", "O", "O", "O", "O", "Al", "Al", "Al", "Al", "Al", "Al", "Al", "Al", "O", "O", "O", "O", "O", "O", "O", "O", "Zn", "Zn", "Zn", "Zn", "O", "O", "O", "O", "O", "O", "O", "O", "Al", "Al", "Al", "Al", "Al", "Al", "Al", "Al", "O", "O", "O", "O", "O", "O", "O", "O", "Zn", "Zn", "Zn", "Zn", "Zn", "Zn", "Zn", "Zn", "Zn", "Zn", "Zn", "Zn", "Zn", "Zn", "Zn", "Zn", "Zn", "Zn", "Zn", "Zn", "Zn", "Zn", "Zn", "Zn", "Zn", "Zn", "Zn", "Zn", "Zn", "Zn", "Zn", "Zn", "Zn", "Zn", "Zn", "Zn", "Zn", "Zn", "Zn", "Zn", "Zn", "Zn", "Zn", "Zn", "Zn", "Zn", "Zn", "Zn", "Zn", "Zn", "Zn", "Zn", "Zn", "Zn", "Zn", "Zn", "Zn", "Zn", "Zn", "Zn", "Zn", "Zn", "Zn", "Zn", "Zn", "Zn", "Zn", "Zn", "Zn", "Zn", "Zn", "Zn", "Zn", "Zn", "Zn", "Zn", "Zn", "Zn", "Zn", "Zn", "Zn", "Zn", "Zn", "Zn", "Zn", "Zn"], "positions_angstrom": [[-1.383, 1.423, 5.756], [-7.084, 7.123, 5.756], [-0.003, 11.272, 5.501], [-5.703, 16.973, 5.501], [0.003, 5.433, 5.569], [-5.698, 11.134, 5.569], [-0.006, 8.817, 5.57], [-5.706, 14.518, 5.57], [0.001, 2.979, 5.5], [-5.7, 8.68, 5.5], [-7.091, 15.646, 5.832], [-1.391, 9.946, 5.832], [-1.383, 4.301, 5.815], [-7.084, 10.002, 5.815], [1.389, 4.306, 5.831], [-4.312, 10.006, 5.831], [1.381, 9.949, 5.815], [-4.32, 15.65, 5.815], [2.937, 5.52, 5.778], [-2.764, 11.221, 5.778], [-2.939, 5.522, 5.758], [-8.64, 11.222, 5.758], [2.761, 3.028, 5.777], [-2.939, 8.729, 5.777], [-2.764, 3.028, 5.759], [-8.465, 8.729, 5.759], [1.392, 1.43, 5.75], [-4.309, 7.131, 5.75], [-0.0, 7.126, 6.504], [-5.701, 12.826, 6.504], [1.598, 4.288, 7.665], [-4.103, 9.989, 7.665], [-4.108, 4.261, 7.643], [-9.809, 9.962, 7.643], [4.101, 4.26, 7.666], [-1.6, 9.961, 7.666], [-1.594, 4.288, 7.643], [-7.295, 9.989, 7.643], [-8.533, 14.25, 7.783], [-2.833, 8.549, 7.783], [2.829, 8.551, 7.751], [-2.872, 14.252, 7.751], [2.831, 5.701, 7.784], [-2.869, 11.402, 7.784], [-2.83, 5.699, 7.75], [-8.531, 11.4, 7.75], [-1.552, 7.122, 7.805], [-7.253, 12.823, 7.805], [4.068, 7.128, 7.784], [-1.633, 12.829, 7.784], [-4.069, 7.121, 7.783], [-9.77, 12.822, 7.783], [1.55, 7.128, 7.806], [-4.15, 12.828, 7.806], [-0.0, 9.976, 8.729], [-5.701, 15.677, 8.729], [-0.0, 4.276, 8.729], [-5.701, 9.976, 8.729], [-2.852, 8.343, 9.689], [-8.547, 14.042, 9.682], [2.842, 8.425, 9.654], [-2.849, 14.123, 9.655], [-2.854, 5.827, 9.656], [-8.544, 11.528, 9.65], [2.845, 5.911, 9.685], [-2.851, 11.609, 9.69], [-9.978, 12.816, 9.658], [-4.276, 7.113, 9.667], [1.423, 7.14, 9.695], [-4.279, 12.838, 9.696], [-1.425, 7.112, 9.698], [-7.126, 12.812, 9.694], [-1.424, 1.437, 9.659], [-7.128, 7.139, 9.665], [-0.021, 2.677, 9.796], [-5.733, 8.384, 9.823], [0.026, 8.395, 9.841], [-5.68, 14.076, 9.819], [0.019, 0.175, 9.794], [-5.674, 5.868, 9.824], [-0.022, 5.875, 9.823], [-5.729, 11.556, 9.84], [2.86, 5.68, 11.731], [-2.847, 11.392, 11.747], [-2.831, 4.27, 10.876], [-8.571, 9.981, 10.865], [-1.265, 7.209, 11.698], [-6.95, 12.908, 11.697], [-1.25, 1.342, 11.676], [-6.953, 7.056, 11.701], [1.253, 1.508, 11.67], [-4.451, 7.201, 11.693], [1.246, 7.044, 11.702], [-4.44, 12.746, 11.695], [-5.665, 17.073, 11.626], [0.032, 11.382, 11.66], [-0.029, 5.655, 11.654], [-5.729, 11.382, 11.67], [0.02, 8.571, 11.669], [-5.672, 14.298, 11.646], [-0.032, 2.88, 11.631], [-5.741, 8.576, 11.661], [1.286, 4.276, 11.924], [-4.45, 9.966, 11.923], [1.216, 9.964, 12.003], [-4.518, 15.686, 11.882], [-1.264, 9.992, 11.922], [-6.983, 15.674, 11.918], [-1.182, 4.268, 11.89], [-6.932, 9.992, 12.003], [-2.859, 8.573, 11.74], [2.844, 2.88, 11.724], [3.558, 11.61, 14.884], [-7.341, 20.35, 14.837], [0.563, 15.135, 14.98], [1.129, 12.418, 14.894], [1.676, 9.803, 14.137], [-9.184, 18.464, 14.83], [-2.41, 18.638, 14.831], [-1.816, 15.892, 14.126], [-1.328, 13.242, 14.864], [-0.753, 10.524, 14.962], [-0.206, 7.868, 14.993], [-5.39, 22.242, 15.021], [-4.87, 19.474, 14.968], [-4.245, 16.717, 14.852], [-3.745, 14.058, 14.892], [-3.217, 11.341, 15.007], [3.022, 14.311, 15.003], [-6.738, 17.572, 14.951], [-6.209, 14.833, 14.997], [0.011, 17.801, 15.012], [-2.952, 21.397, 14.943], [2.551, 12.711, 17.277], [3.11, 10.026, 17.278], [-0.434, 16.258, 17.284], [0.118, 13.557, 17.28], [0.688, 10.823, 17.272], [1.235, 8.156, 17.276], [-3.404, 19.781, 17.288], [-2.854, 17.062, 17.253], [-2.305, 14.401, 17.269], [-1.762, 11.678, 17.298], [-1.22, 8.95, 17.292], [5.009, 11.948, 17.306], [-5.847, 20.621, 17.281], [-5.298, 17.896, 17.287], [-4.742, 15.198, 17.268], [-4.212, 12.496, 17.302], [2.028, 15.462, 17.309], [-7.748, 18.736, 17.246], [-7.203, 15.989, 17.292], [-0.978, 18.947, 17.285], [-3.935, 22.534, 17.311], [3.574, 11.623, 19.604], [-7.285, 20.31, 19.604], [0.587, 15.152, 19.604], [1.13, 12.438, 19.604], [1.673, 9.723, 19.604], [-9.185, 18.41, 19.604], [-2.399, 18.681, 19.604], [-1.856, 15.966, 19.604], [-1.313, 13.252, 19.604], [-0.77, 10.537, 19.604], [-0.227, 7.823, 19.604], [-5.385, 22.21, 19.604], [-4.842, 19.496, 19.604], [-4.299, 16.781, 19.604], [-3.756, 14.066, 19.604], [-3.213, 11.352, 19.604], [3.03, 14.338, 19.604], [-6.742, 17.595, 19.604], [-6.199, 14.881, 19.604], [0.044, 17.867, 19.604], [-2.942, 21.396, 19.604], [2.578, 12.799, 21.975], [3.121, 10.085, 21.975], [-0.408, 16.328, 21.975], [0.135, 13.614, 21.975], [0.678, 10.899, 21.975], [1.221, 8.185, 21.975], [-3.394, 19.857, 21.975], [-2.851, 17.143, 21.975], [-2.308, 14.428, 21.975], [-1.765, 11.714, 21.975], [-1.222, 8.999, 21.975], [5.021, 11.985, 21.975], [-5.837, 20.672, 21.975], [-5.294, 17.957, 21.975], [-4.751, 15.243, 21.975], [-4.208, 12.528, 21.975], [2.035, 15.514, 21.975], [-7.737, 18.772, 21.975], [-7.194, 16.057, 21.975], [-0.951, 19.043, 21.975], [-3.937, 22.572, 21.975]]}, "structure_relaxed_by_DFT": {"cell_angstrom": [[5.701, 5.701, 0.0], [-11.401, 11.401, 0.0], [0.0, 0.0, 27.475]], "elements": ["Zn", "Zn", "O", "O", "O", "O", "O", "O", "O", "O", "Al", "Al", "Al", "Al", "Al", "Al", "Al", "Al", "O", "O", "O", "O", "O", "O", "O", "O", "Zn", "Zn", "Zn", "Zn", "O", "O", "O", "O", "O", "O", "O", "O", "Al", "Al", "Al", "Al", "Al", "Al", "Al", "Al", "O", "O", "O", "O", "O", "O", "O", "O", "Zn", "Zn", "Zn", "Zn", "O", "O", "O", "O", "O", "O", "O", "O", "Al", "Al", "Al", "Al", "Al", "Al", "Al", "Al", "O", "O", "O", "O", "O", "O", "O", "O", "Zn", "Zn", "Zn", "Zn", "O", "O", "O", "O", "O", "O", "O", "O", "Al", "Al", "Al", "Al", "Al", "Al", "Al", "Al", "O", "O", "O", "O", "O", "O", "O", "O", "Zn", "Zn", "Zn", "Zn", "Zn", "Zn", "Zn", "Zn", "Zn", "Zn", "Zn", "Zn", "Zn", "Zn", "Zn", "Zn", "Zn", "Zn", "Zn", "Zn", "Zn", "Zn", "Zn", "Zn", "Zn", "Zn", "Zn", "Zn", "Zn", "Zn", "Zn", "Zn", "Zn", "Zn", "Zn", "Zn", "Zn", "Zn", "Zn", "Zn", "Zn", "Zn", "Zn", "Zn", "Zn", "Zn", "Zn", "Zn", "Zn", "Zn", "Zn", "Zn", "Zn", "Zn", "Zn", "Zn", "Zn", "Zn", "Zn", "Zn", "Zn", "Zn", "Zn", "Zn", "Zn", "Zn", "Zn", "Zn", "Zn", "Zn", "Zn", "Zn", "Zn", "Zn", "Zn", "Zn", "Zn", "Zn", "Zn", "Zn", "Zn", "Zn", "Zn", "Zn", "Zn", "Zn"], "positions_angstrom": [[-1.383, 1.423, 5.756], [-7.084, 7.123, 5.756], [-0.003, 11.272, 5.501], [-5.703, 16.973, 5.501], [0.003, 5.433, 5.569], [-5.698, 11.134, 5.569], [-0.006, 8.817, 5.57], [-5.706, 14.518, 5.57], [0.001, 2.979, 5.5], [-5.7, 8.68, 5.5], [-7.091, 15.646, 5.832], [-1.391, 9.946, 5.832], [-1.383, 4.301, 5.815], [-7.084, 10.002, 5.815], [1.389, 4.306, 5.831], [-4.312, 10.006, 5.831], [1.381, 9.949, 5.815], [-4.32, 15.65, 5.815], [2.937, 5.52, 5.778], [-2.764, 11.221, 5.778], [-2.939, 5.522, 5.758], [-8.64, 11.222, 5.758], [2.761, 3.028, 5.777], [-2.939, 8.729, 5.777], [-2.764, 3.028, 5.759], [-8.465, 8.729, 5.759], [1.392, 1.43, 5.75], [-4.309, 7.131, 5.75], [-0.0, 7.126, 6.504], [-5.701, 12.826, 6.504], [1.598, 4.288, 7.665], [-4.103, 9.989, 7.665], [-4.108, 4.261, 7.643], [-9.809, 9.962, 7.643], [4.101, 4.26, 7.666], [-1.6, 9.961, 7.666], [-1.594, 4.288, 7.643], [-7.295, 9.989, 7.643], [-8.533, 14.25, 7.783], [-2.833, 8.549, 7.783], [2.829, 8.551, 7.751], [-2.872, 14.252, 7.751], [2.831, 5.701, 7.784], [-2.869, 11.402, 7.784], [-2.83, 5.699, 7.75], [-8.531, 11.4, 7.75], [-1.552, 7.122, 7.805], [-7.253, 12.823, 7.805], [4.068, 7.128, 7.784], [-1.633, 12.829, 7.784], [-4.069, 7.121, 7.783], [-9.77, 12.822, 7.783], [1.55, 7.128, 7.806], [-4.15, 12.828, 7.806], [0.0, 9.976, 8.729], [-5.701, 15.677, 8.729], [0.0, 4.276, 8.729], [-5.701, 9.976, 8.729], [-2.852, 8.347, 9.68], [-8.548, 14.046, 9.672], [2.842, 8.42, 9.638], [-2.851, 14.119, 9.639], [-2.853, 5.832, 9.641], [-8.546, 11.532, 9.636], [2.844, 5.905, 9.672], [-2.851, 11.603, 9.678], [-9.977, 12.82, 9.665], [-4.276, 7.117, 9.67], [1.423, 7.134, 9.7], [-4.278, 12.833, 9.7], [-1.427, 7.118, 9.701], [-7.127, 12.816, 9.699], [-1.427, 1.431, 9.667], [-7.13, 7.134, 9.673], [-0.024, 2.674, 9.783], [-5.731, 8.381, 9.806], [0.024, 8.391, 9.824], [-5.678, 14.075, 9.807], [0.021, 0.176, 9.782], [-5.673, 5.87, 9.807], [-0.026, 5.877, 9.81], [-5.728, 11.56, 9.823], [2.856, 5.671, 11.75], [-2.849, 11.382, 11.762], [-2.831, 4.27, 10.858], [-8.572, 9.979, 10.854], [-1.265, 7.208, 11.668], [-6.951, 12.903, 11.666], [-1.254, 1.34, 11.64], [-6.957, 7.058, 11.658], [1.252, 1.508, 11.64], [-4.454, 7.196, 11.665], [1.247, 7.048, 11.668], [-4.44, 12.744, 11.664], [-5.669, 17.071, 11.616], [0.036, 11.381, 11.643], [-0.032, 5.656, 11.639], [-5.729, 11.379, 11.65], [0.024, 8.572, 11.651], [-5.67, 14.294, 11.636], [-0.032, 2.88, 11.618], [-5.743, 8.574, 11.643], [1.275, 4.279, 11.886], [-4.456, 9.96, 11.899], [1.214, 9.964, 11.937], [-4.52, 15.686, 11.85], [-1.251, 9.994, 11.906], [-6.976, 15.669, 11.887], [-1.182, 4.264, 11.855], [-6.923, 9.989, 11.939], [-2.86, 8.566, 11.765], [2.843, 2.874, 11.75], [3.588, 11.621, 14.673], [-7.286, 20.356, 14.569], [0.615, 15.158, 14.736], [1.146, 12.425, 14.666], [1.699, 9.788, 14.075], [-9.159, 18.466, 14.635], [-2.39, 18.636, 14.657], [-1.808, 15.919, 14.071], [-1.3, 13.271, 14.672], [-0.764, 10.529, 14.691], [-0.183, 7.859, 14.806], [-5.369, 22.236, 14.822], [-4.838, 19.476, 14.746], [-4.244, 16.735, 14.606], [-3.733, 14.076, 14.664], [-3.196, 11.373, 14.805], [3.042, 14.313, 14.813], [-6.722, 17.597, 14.725], [-6.191, 14.861, 14.794], [0.042, 17.84, 14.811], [-2.933, 21.4, 14.754], [2.579, 12.733, 17.073], [3.128, 10.04, 17.054], [-0.413, 16.276, 17.074], [0.145, 13.578, 17.068], [0.71, 10.845, 17.059], [1.256, 8.159, 17.073], [-3.384, 19.804, 17.082], [-2.835, 17.089, 17.051], [-2.287, 14.409, 17.063], [-1.732, 11.691, 17.08], [-1.193, 8.973, 17.076], [5.028, 11.96, 17.096], [-5.836, 20.636, 17.069], [-5.276, 17.911, 17.069], [-4.72, 15.21, 17.066], [-4.189, 12.51, 17.086], [2.047, 15.482, 17.087], [-7.724, 18.746, 17.039], [-7.177, 16.009, 17.074], [-0.951, 18.978, 17.077], [-3.915, 22.542, 17.092], [3.577, 11.607, 19.356], [-7.282, 20.294, 19.356], [0.591, 15.136, 19.356], [1.134, 12.421, 19.356], [1.677, 9.707, 19.356], [-9.182, 18.393, 19.356], [-2.395, 18.665, 19.356], [-1.852, 15.95, 19.356], [-1.309, 13.236, 19.356], [-0.766, 10.521, 19.356], [-0.224, 7.806, 19.356], [-5.381, 22.194, 19.356], [-4.838, 19.479, 19.356], [-4.295, 16.765, 19.356], [-3.752, 14.05, 19.356], [-3.21, 11.336, 19.356], [3.034, 14.322, 19.356], [-6.738, 17.579, 19.356], [-6.196, 14.864, 19.356], [0.048, 17.85, 19.356], [-2.938, 21.38, 19.356], [2.582, 12.783, 21.726], [3.125, 10.069, 21.726], [-0.404, 16.312, 21.726], [0.138, 13.598, 21.726], [0.681, 10.883, 21.726], [1.224, 8.168, 21.726], [-3.39, 19.841, 21.726], [-2.848, 17.127, 21.726], [-2.305, 14.412, 21.726], [-1.762, 11.697, 21.726], [-1.219, 8.983, 21.726], [5.025, 11.969, 21.726], [-5.834, 20.656, 21.726], [-5.291, 17.941, 21.726], [-4.748, 15.226, 21.726], [-4.205, 12.512, 21.726], [2.039, 15.498, 21.726], [-7.734, 18.755, 21.726], [-7.191, 16.041, 21.726], [-0.947, 19.027, 21.726], [-3.933, 22.556, 21.726]]}, "run_times": ["search of a film's placings with PET-MAD (196 atoms): 138 s on 16 vCPUs (AMD EPYC).", "r²SCAN+rVV10 relaxation of a slab, 5 runs (84 to 196 atoms): 56 to 815 s each on 16 vCPUs (AMD EPYC, Intel Xeon).", "r²SCAN+rVV10 levels of a slab (196 atoms): 155 s on 16 vCPUs (AMD EPYC)."]}